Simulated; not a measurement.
{"formula": "Cs2Rb3F5", "space_group": "C2/m", "property": "effective masses", "method": {"name": "r²SCAN without spin–orbit coupling or phonons, as the bare bands' conductivity masses, averaged over each edge's carriers at 300 K", "program": "The DFT code and BoltzTraP2 26.3.1", "known_error": "We have no test on bands as narrow as its holes', whose masses depend strongly on the functional, and whose real carriers often hop as small polarons, while in our tests the electrons' masses of 12 semiconductors were 8% off HSE06's."}, "notes": ["A carrier's mass is the harmonic mean over directions.", "The distance to the next band is the least at one k-point, among the states within 0.1 eV of the edge.", "Coordinates of k are in the reciprocal axes of the conventional cell.", "The remaining notes are on the crystal's structure and ground state.", "The gap of a halide in r²SCAN is typically 25 to 35% too narrow, by our tests."], "values": {"electron_mass_mₑ": 0.51, "electron_masses_by_direction_mₑ": {"along b": 0.48, "at 2° from c": 0.51, "at 2° from the normal to the bc plane": 0.53}, "electron_density_of_states_mass_mₑ": 0.5, "effective_density_of_conduction_states_at_300_K_per_cm3": 8.9e+18, "conduction_bottom_at": "Γ", "distance_to_the_next_conduction_band_eV": 1.2, "hole_mass_mₑ": 19, "hole_masses_by_direction_mₑ": {"along b": 12, "normal to the bc plane": 25, "along c": 33}, "hole_density_of_states_mass_mₑ": 19, "effective_density_of_valence_states_at_300_K_per_cm3": 2.1e+21, "valence_top_at": "zone-boundary point k = (1, 0, 0)", "distance_to_the_next_valence_band_eV": 0.0}, "structure": {"cell": {"a": 14.486, "b": 4.036, "c": 10.413, "beta": 126.01}, "sites": [["Cs", "4i", 0.1748, 0, 0.7718], ["Rb", "2a", 0, 0, 0], ["Rb", "4i", 0.387, 0, 0.6249], ["F", "2d", 0, 0.5, 0.5], ["F", "4i", 0.2027, 0, 0.3071], ["F", "4i", 0.4056, 0, 0.0854]], "relaxed_in": "r²SCAN", "starting_structure": "a calculated one from the Alexandria database"}, "ground_state": {"method": "r²SCAN", "program": "dft", "energy_above_hull_meV_per_atom": 34, "magnetic_order": "none"}, "run_times": {"this_property": ["r²SCAN single point with band energies (10 atoms, 40 k-points, bands at 69 k-points): 22 s on 4 vCPUs (Intel Xeon).", "r²SCAN single point with band energies, 4 runs (10 atoms, 40 k-points): from 4 s (bands at 136 k-points) to 17 s (bands at 304 k-points) on 16 vCPUs, summing to 47 s.", "BoltzTraP2, band interpolation and Boltzmann transport (10 atoms, 11 bands, 469 irreducible k-points): 9 s on 4 vCPUs (AMD EPYC).", "Together these used 15 vCPU-minutes."]}}